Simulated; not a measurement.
{"formula": "NdPd2O4", "space_group": "I4_1/a", "property": "optical response and colour of a metal", "method": {"name": "r²SCAN", "program": "our DFT code", "known_error": "In our tests on 21 metals, its reflectance near 633 nm missed the measured one by 4 percentage points in the median, but by 19 to 28 in copper, TiN and AuAl₂, and in an earlier test by 38 in VN."}, "notes": ["The spectrum is that of independent particles, without local fields or spin–orbit coupling. The free electrons' damping isn't calculated, but taken as 0.1 eV. The transitions between bands are smeared by 0.1 eV, and their lifetimes, which would smooth peaks and dips, are left out.", "A reflectance is a flat surface's at normal incidence, and the colour is that of its mirror reflection in daylight. They and ε are means over polarisations. The film is free-standing and has that mean ε, and the sunlight is AM1.5G. The sphere is far smaller than the wavelength, and a value for a range is a mean over photon energy. The dip is the lowest clear local minimum from 390 to 750 nm, and its place is only rough.", "The 4f electrons of Nd are held in the core, so every transition from or to them is missing.", "The lowest plasmon is taken as the first energy at which ε₁ rises through zero with an ε₂ under 2, or under 5 if that zero is sharp.", "The remaining notes are on the crystal's structure and ground state.", "Nd is calculated as trivalent, with its 4f electrons held in the core, so their moment and levels are left out. Its PAW file is pslibrary's, regenerated with an added f projector that was set by agreement with VASP."], "values": {"unscreened_plasma_energy_of_free_electrons_eV": 2.3, "least_unscreened_plasma_energy_over_polarisations_eV": 0.53, "polarisation_of_plasmon_and_onset": "across c", "lowest_plasmon_eV": null, "interband_onset_eV": null, "reflectance_percent": {"450 nm": 28, "550 nm": 21, "633 nm": 15, "650 nm": 14}, "permittivity_at_633_nm": {"ε1": 5.1, "ε2": 0.82}, "dip_in_reflectance": {"wavelength_nm": 730, "reflectance_percent": 12}, "interband_ε2": {"0.5 eV": 9.7, "0.75 eV": 4.1, "1 eV": 3.2, "1.25 eV": 3.3, "1.5 eV": 2.0, "2 eV": 0.71, "3 eV": 5.4, "5 eV": 3.8}, "colour_CIELAB": {"L*": 52, "a*": -3, "b*": -13, "C*": 13}, "sunlight_absorbed_by_an_opaque_piece_percent": 71, "daylight_through_a_10_nm_film_percent": 80, "width_of_hyperbolic_range_eV": 0.36, "absorption_of_a_small_sphere_in_water_um2_per_um3": {"400 to 700 nm": 5.0, "700 to 1350 nm": 15}, "mean_interband_ε2_from_800_to_2500_nm": 3.9}, "structure": {"origin_choice": 2, "cell": {"a": 5.87, "c": 10.19}, "sites": [["Nd", "4a", 0, 0.25, 0.125], ["Pd", "8d", 0, 0, 0.5], ["O", "16f", 0.1496, 0.0492, 0.3243]], "relaxed_in": "r²SCAN", "starting_structure": "a calculated one from the Materials Project"}, "ground_state": {"method": "r²SCAN", "program": "our DFT code", "energy_above_hull_meV_per_atom": 0, "magnetic_order_without_4f_moments": "none"}, "notes_on_the_results": {"notes": ["The free electrons' plasma energy is 2.30 eV (2.8 across c and 0.5 along c). The plasmon is given for light polarised across c, where the crystal conducts best. That polarisation's ε₁ first rises through zero at 1.38 eV, but with an ε₂ of 2.5 that is too damped to count as a plasmon. With such a loss a zero counts only if its width is under a fifth of its energy, and this one's width is 0.62 eV. That polarisation has no plasmon up to 24 eV. By axis, the lowest plasmons are: none under 8 eV (a zero at 1.38 eV is too damped) across c and 6.11 eV (a zero at 4.09 eV is too damped) along c.", "Up to 8 eV, the mean ε₂ of the transitions between bands has local peaks of 9.9 at 3.4 eV, 5.6 at 5.6 eV and 5.3 at 7.1 eV. For light polarised across c, the ε₂ of the transitions between bands is already over 1 at 0.3 eV, the lowest energy that is looked at, so no onset is given. But it falls under 1 higher up. Counting only energies below 5 eV, it stays there longest from 1.83 eV, and that stretch ends at 2.26 eV.", "At 633 nm, by axis, ε is 3.7 + 0.79i across c and 8.0 + 0.88i along c. Depending on the polarisation, it reflects 11% across c and 23% along c, a contrast of 12 points.", "Between 0.5 and 5 eV, a small sphere of it in water absorbs with its most prominent peak at 1.09 eV, where its cross-section for each volume is 25 μm² per μm³ and ε is −3.0 + 3.3i for the polarisation that absorbs most. By 5 eV that cross-section has risen further, to 35. The sphere's plasmon needs ε₁ near −3.5 and a small ε₂.", "From 0.71 eV to 1.07 eV the crystal is hyperbolic: ε₁ is negative for one polarisation and positive for another, and in both larger in size than ε₂. The loss matters least at 0.88 eV, where ε is −8.3 + 3.8i across c and 8.0 + 3.6i along c. Its lower end is set by the positive ε₁, and just beyond it ε is 6.0 + 6.0i along c. Its upper end is set by the negative ε₁, and just beyond it ε is −3.2 + 3.3i across c. The next widest such range is from 0.30 to 0.56 eV."]}, "run_times": {"this_property": ["Our DFT code, r²SCAN single point with independent-particle optics (14 atoms, 432 k-points, 86 empty bands): 67 min on 4 vCPUs (AMD EPYC)."]}}